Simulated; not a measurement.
{"material": "ZrO2 with Al on 6.25% of the cation sites and compensating vacancies on 1.56% of the O sites, as a (111) film at +2% biaxial strain", "series": ["Fluorite oxides with 2 Al on cation sites and 1 anion vacancy, in a cell of 32 formula units, as a (111) film at +2% strain: the host changes", "ZrO2 with 2 Al on cation sites and 1 anion vacancy, in a cell of 32 formula units, as a (111) film: the strain changes", "ZrO2 with 2 X on cation sites and 1 anion vacancy, in a cell of 32 formula units, as a (111) film at +2% strain: the element X changes", "ZrO2 with 2n Al on cation sites and n anion vacancies, in a cell of 32 formula units, as a (111) film at +2% strain: the number n changes"], "method": "Plane-wave PAW DFT in our DFT code, with static nuclei, in a neutral periodic cell of 32 formula units, Zr30Al2O63. Structures were searched with the learned potential PET-MAD, which also proposed the steps, and relaxed on r²SCAN+rVV10's forces at the k-point (¼, ¼, ¼). Values in r²SCAN, PBEsol and LDA are each relaxed again in that functional, on its own lattice, and HSE06's are single points on the r²SCAN+rVV10 structures. Energies, gaps and charges are taken on four k-points that include Γ, after a search for lower electronic states, which also tries spin in the main method, and in the others if the gap is narrow. A gap is between the last filled and the first empty level there, a defect's included. The smooth cutoff is centred at 570 eV, or 510 eV in HSE06. The film is a bulk cell with no surfaces, whose plane is held at this strain from the same composition's stress-free polar phase (positive is tensile). It can stretch and shear out of that plane. The polar phase's long axis is a, its polar and spacer layers alternate along b, and its polar axis is c. Space groups are those of the pure oxides. The starting state was tested for a plateau by relaxing its atoms further, towards 0.001 eV/Å, and then its cell if they moved, and any fall of over 0.5 meV per formula unit was kept. The reversed states and any minimum on a route weren't tested so. The cations are in one fixed quasi-random arrangement. Coordinations are Hoppe's effective ones, with their weighted bond lengths. The dopants' and vacancies' sites aren't searched again in the reversed state, so it can differ in energy. Uniform reversal is a climbing elastic band on which the rows of anions along c are held in step, as is the ions' net shift along a and b. The atoms are otherwise free. A barrier is its top over the starting state. That top wasn't tested for a second unstable direction, so a lower way may lie beside it. The polarisation is half the charge that a reversal moves along c, by Berry phases. Those phases, and the images' and the reversed state's energies, are at (¼, ¼, ¼). The steepest slope is the field along c at which the band's own path would run downhill throughout. Nothing is relaxed in a field, so it only estimates the intrinsic coercive field. Real films switch by nuclei and moving walls, at lower fields. The free path holds no atoms, and its barrier depends on the cell's size. It was searched with PET-MAD, on which its way between the saddles rests. The other methods have only the saddle that is highest in the main one.", "known_errors": ["The checks against measurements give mean differences, for r²SCAN+rVV10 unless another method is named. Our marks were set beforehand. A value's is in brackets, and changes between compositions or stresses have to be within 50% of their size, with 80% going the right way.", "The polarisation by the tetragonal route, against spontaneous ones inferred from Y-doped HfO2 films: 12% off on 3 values (mark 20%). This met our marks.", "That polarisation, against √3 times the remanent one of (111) HfO2 films with Ce, Y or Zr: 2.1 times as large on 5 values (mark 20%); the changes are 46% off; 2 of 2 go the right way. This missed our marks. A remanent value counts only the part of a film that is polar and switches.", "The steepest slope of a uniform reversal's energy against its polarisation, on the route where it's least, against the coercive fields along c of (111) HfO2 films with Ce, Y or Zr: 7.7 times as large on 5 values (mark 50%). This missed our marks. Films switch by nuclei and moving walls.", "Barriers have no measured values. Other dopants weren't checked, nor the effects of vacancies or strain.", "VASP's r²SCAN+rVV10 differs by 4% on 22 barriers (of 74 meV per formula unit on average).", "In undoped crystals, on 24 barriers (of 106 meV per formula unit on average), the differences from the RPA are 5% for r²SCAN+rVV10, 7% for r²SCAN, 5% for PBEsol, 9% for LDA and 12% for HSE06.", "The free path is searched twice, the second time harder, and the lower sound one is kept. ", "Our DFT code warns that the Berry phases' mesh is coarse, but 2×2×4 k-points changed 15 polarisations by 0.3% at most.", "Another quasi-random arrangement of the dopants changed 48 uniform barriers by 11% on average, and 37 meV per formula unit at most."], "doubts": ["Some of these results are doubtful; see the notes after them."], "starting_state": {"r²SCAN+rVV10": {"a_b_c_A": [5.304, 5.076, 5.087], "angles_deg": [91.7, 91.6, 91.4], "volume_per_cation_site_A3": 34.2, "by_element": {"Al": {"coordination": 5.1, "bond_A": 1.914, "bader_charge_e": 2.59}, "Zr": {"coordination": 6.4, "bond_A": 2.139, "bader_charge_e": 2.69}, "O": {"coordination": 3.2, "bond_A": 2.122, "bader_charge_e": -1.36}}, "mean_anion_shifts_from_fluorite_A": {"tetragonal_along_a": 0.368, "polar_along_c": 0.203, "antipolar_along_c": 0.231}, "mean_stress_in_the_plane_GPa": 4.1}, "gap_eV": {"r²SCAN+rVV10": 3.96, "HSE06": 5.08}}, "uniform_reversal": {"by the tetragonal structure": {"motion": "The threefold oxygens go back through their fluorite sites, and the same layers end polar.", "no_band_to_a_reversed_state": "In r²SCAN+rVV10 the reversed state relaxed to a structure nearer to the tetragonal phase. It ended 0.25 Å rms from the pure tetragonal phase, with 0 atoms over 0.7 Å from its sites, and 8% of the way to the antipolar phase.", "r²SCAN+rVV10": {"tetragonal_minimum": "a distorted one, in which only 61% of the Hf and Zr that could have eight bonds keep them", "anions'_mean_travel_against_the_cations_A": 0.185, "effective_charge_of_an_anion_over_that_travel_e": -1.94, "images": {"charge_switched_uC_per_cm2": [0.0, 4.7, 9.3, 12.7, 20.5, 28.0, 33.0], "energy_meV_per_formula_unit": [0.0, 4.8, 12.6, 20.2, 13.9, 3.2, -1.9], "largest_force_left_eV_per_A": 0.05}}, "top": {"r²SCAN+rVV10": {"a_b_c_A": [5.275, 5.091, 5.092], "angles_deg": [91.5, 91.9, 91.6], "volume_per_cation_site_A3": 34.14, "by_element": {"Al": {"coordination": 4.0, "bond_A": 1.841, "bader_charge_e": 2.58}, "Zr": {"coordination": 6.2, "bond_A": 2.135, "bader_charge_e": 2.69}, "O": {"coordination": 3.1, "bond_A": 2.113, "bader_charge_e": -1.36}}, "mean_anion_shifts_from_fluorite_A": {"tetragonal_along_a": 0.334, "polar_along_c": 0.128, "antipolar_along_c": 0.138}, "mean_stress_in_the_plane_GPa": 3.2}, "gap_eV": {"r²SCAN+rVV10": 4.2, "HSE06": 5.34}}}, "with the layers changing roles": {"motion": "The spacer layers turn polar as the polar ones turn into spacers. Halfway is the Pbcn structure, or the tetragonal one where the antipolar shift vanishes.", "no_band_to_a_reversed_state": "In r²SCAN+rVV10 the reversed state relaxed to a structure nearer to the tetragonal phase. It ended 0.25 Å rms from the pure tetragonal phase, with 0 atoms over 0.7 Å from its sites, and 8% of the way to the antipolar phase."}, "across the cation planes": {"motion": "The threefold oxygens go on through a plane of cations, by the Pbcm structure. That moves charge the opposite way to the other two routes.", "barrier_meV_per_formula_unit": {"r²SCAN+rVV10": 154.0, "r²SCAN": 160.4, "PBEsol": 150.0, "LDA": 152.9, "HSE06": 174.7}, "polarisation_uC_per_cm2": {"r²SCAN+rVV10": 80.4, "r²SCAN": 81.8, "PBEsol": 80.0, "LDA": 80.1}, "steepest_slope_as_a_field_there_and_back_MV_per_cm": {"r²SCAN+rVV10": [12.9, 15.0], "r²SCAN": [13.2, 15.1], "PBEsol": [13.5, 14.8], "LDA": [14.0, 15.9]}, "reversed_state's_energy_meV_per_formula_unit": {"r²SCAN+rVV10": 13.7, "r²SCAN": 14.0, "PBEsol": 13.9, "LDA": 13.4}, "r²SCAN+rVV10": {"polarisation_normal_to_the_film_uC_per_cm2": 45.7, "anions'_mean_travel_against_the_cations_A": 0.861, "effective_charge_of_an_anion_over_that_travel_e": -2.03, "images": {"charge_switched_uC_per_cm2": [0.0, 8.2, 17.5, 30.6, 45.7, 63.1, 83.8, 96.7, 109.9, 123.2, 136.8, 148.1, 154.8, 160.9], "energy_meV_per_formula_unit": [0.0, 8.3, 29.7, 62.6, 103.5, 139.4, 153.9, 148.7, 130.0, 100.6, 59.8, 34.3, 21.8, 13.7], "largest_force_left_eV_per_A": 0.05}}, "top": {"r²SCAN+rVV10": {"a_b_c_A": [5.317, 5.015, 5.111], "angles_deg": [92.2, 91.1, 91.9], "volume_per_cation_site_A3": 34.02, "by_element": {"Al": {"coordination": 4.8, "bond_A": 1.875, "bader_charge_e": 2.58}, "Zr": {"coordination": 6.1, "bond_A": 2.136, "bader_charge_e": 2.67}, "O": {"coordination": 3.0, "bond_A": 2.103, "bader_charge_e": -1.35}}, "mean_anion_shifts_from_fluorite_A": {"tetragonal_along_a": 0.343, "polar_along_c": 0.651, "antipolar_along_c": 0.685}, "mean_stress_in_the_plane_GPa": 6.2}, "gap_eV": {"r²SCAN+rVV10": 3.93, "HSE06": 4.99}}}}, "lowest_free_path_found": {"search": "PET-MAD relaxed 2 paths, towards 1 reversed state. The one that was kept, by its r²SCAN+rVV10 top, began as the route across the cation planes, taken by single rows of oxygen. It has 12 high summits in PET-MAD, of which r²SCAN+rVV10 refined 1.", "barrier_meV_per_formula_unit": {"r²SCAN+rVV10": 60.4, "r²SCAN": 64.6, "PBEsol": 56.0, "LDA": 55.0, "HSE06": 67.0}, "r²SCAN+rVV10": {"barrier_eV_per_cell": 1.93, "barrier_over_the_lowest_uniform_one": 0.39, "rows_of_oxygen_at_the_top": {"under a fifth of the way": 0, "on their way": 4, "over four fifths of the way": 4}}, "top": {"r²SCAN+rVV10": {"a_b_c_A": [5.3, 5.032, 5.122], "angles_deg": [91.8, 91.2, 91.9], "volume_per_cation_site_A3": 34.1, "by_element": {"Al": {"coordination": 4.8, "bond_A": 1.888, "bader_charge_e": 2.59}, "Zr": {"coordination": 6.5, "bond_A": 2.149, "bader_charge_e": 2.68}, "O": {"coordination": 3.2, "bond_A": 2.126, "bader_charge_e": -1.36}}, "mean_anion_shifts_from_fluorite_A": {"tetragonal_along_a": 0.265, "polar_along_c": 0.812, "antipolar_along_c": 0.789}, "mean_stress_in_the_plane_GPa": 4.9}, "gap_eV": {"r²SCAN+rVV10": 3.92, "HSE06": 5.02}}}, "changes": {"from": "ZrO2 with Al on 6.25% of the cation sites and compensating vacancies on 1.56% of the O sites, as a (111) film at 0% biaxial strain", "the barrier to uniform reversal across the cation planes, in meV per formula unit": {"r²SCAN+rVV10": 23.0, "r²SCAN": 16.8, "PBEsol": 19.6, "LDA": 25.3, "HSE06": 12.8, "methods_agree_on_the_sign": "yes"}, "the barrier on the lowest free path found, in meV per formula unit": {"r²SCAN+rVV10": 37.3, "r²SCAN": 43.3, "PBEsol": 32.1, "LDA": 29.5, "HSE06": 45.7, "methods_agree_on_the_sign": "yes", "note": "The two paths lead to different reversed states, by different routes, which the methods can rank differently."}, "the polarisation that reverses across the cation planes, in μC/cm²": {"r²SCAN+rVV10": 6.7, "r²SCAN": 6.7, "PBEsol": 7.9, "LDA": 8.2, "methods_agree_on_the_sign": "yes"}}, "r²SCAN+rVV10_structure_at_the_top_across_the_cation_planes": {"cell_A": [[10.63, -0.26, -0.123], [-0.093, 10.029, -0.123], [-0.093, -0.26, 10.218]], "fractional_positions": {"Al": "0.9886 0.0409 0.9712; 0.2274 0.4765 0.3032", "Zr": "0.0151 0.0066 0.4709; 0.9856 0.2334 0.2213; 0.9844 0.2333 0.7248; 0.0199 0.5098 0.9588; 0.0065 0.5121 0.4642; 0.9934 0.7309 0.2199; 0.9860 0.7435 0.7159; 0.2317 0.0112 0.2373; 0.2357 0.0058 0.7026; 0.2578 0.2367 0.9673; 0.2727 0.2398 0.4806; 0.2316 0.5095 0.7000; 0.2717 0.7006 0.9728; 0.2681 0.7456 0.4640; 0.5068 0.0220 0.9730; 0.5210 0.0073 0.4734; 0.4826 0.2351 0.2352; 0.4829 0.2421 0.7261; 0.5232 0.5115 0.9519; 0.5171 0.5072 0.4527; 0.4822 0.7307 0.2212; 0.4855 0.7340 0.7018; 0.7330 0.0065 0.2120; 0.7347 0.0109 0.7190; 0.7654 0.2423 0.9777; 0.7654 0.2379 0.4749; 0.7349 0.5115 0.2063; 0.7392 0.5141 0.7244; 0.7792 0.7561 0.9750; 0.7640 0.7349 0.4734", "O": "0.1146 0.1177 0.0947; 0.1270 0.1501 0.3519; 0.1248 0.1517 0.5988; 0.1158 0.1286 0.8542; 0.0709 0.4122 0.2507; 0.1934 0.4262 0.4812; 0.0570 0.4197 0.7379; 0.1951 0.4203 0.9630; 0.1172 0.6583 0.0821; 0.1313 0.6369 0.3411; 0.1204 0.6462 0.5863; 0.1309 0.6500 0.8321; 0.0597 0.9146 0.2678; 0.1992 0.9305 0.4837; 0.0613 0.9213 0.7010; 0.3660 0.1121 0.1027; 0.3782 0.0944 0.3552; 0.3818 0.0975 0.5970; 0.3657 0.0965 0.8454; 0.3113 0.3253 0.2749; 0.4538 0.3238 0.4950; 0.3041 0.3234 0.7072; 0.4383 0.3241 0.9512; 0.3939 0.6007 0.0749; 0.3695 0.5867 0.3288; 0.3764 0.5944 0.5752; 0.3771 0.5997 0.8253; 0.3058 0.8272 0.2487; 0.4532 0.8157 0.4709; 0.3102 0.8230 0.6942; 0.3897 0.8570 0.9819; 0.6185 0.1538 0.0969; 0.6267 0.1426 0.3456; 0.6281 0.1505 0.5971; 0.6230 0.1451 0.8460; 0.5575 0.4181 0.2252; 0.6944 0.4178 0.4605; 0.5623 0.4252 0.7376; 0.6961 0.4253 0.9788; 0.6297 0.6509 0.0918; 0.6274 0.6488 0.3392; 0.6263 0.6385 0.5904; 0.6287 0.6583 0.8432; 0.5556 0.9174 0.2223; 0.6970 0.9182 0.4774; 0.5577 0.9198 0.7079; 0.6754 0.9207 0.9820; 0.8695 0.0985 0.0922; 0.8745 0.1016 0.3454; 0.8748 0.0968 0.5982; 0.8723 0.1031 0.8510; 0.8130 0.3284 0.2119; 0.9430 0.3262 0.4913; 0.8094 0.3295 0.7344; 0.9497 0.3238 0.9882; 0.8804 0.6002 0.0925; 0.8744 0.6031 0.3433; 0.8725 0.5966 0.5979; 0.8794 0.6088 0.8502; 0.8146 0.8286 0.2077; 0.9403 0.8204 0.4936; 0.8085 0.8295 0.7406; 0.9568 0.8630 0.9753"}}, "notes_on_the_results": {"doubts": ["The cell that is listed as the polar phase is strongly distorted, and lies 25% of the way to the tetragonal phase. The other energies count from it."]}, "run_times": ["tighter r²SCAN+rVV10 relaxations of the phases in our DFT code, 6 runs (95 atoms): 48 to 123 s each on 8 vCPUs (AMD EPYC, Intel Xeon).", "one route's r²SCAN+rVV10 relaxations and elastic bands in our DFT code, with starts and steps from PET-MAD, 3 runs (95 atoms): 384 to 2,910 s each on 8 vCPUs (Intel Xeon).", "a search for paths with PET-MAD, and its r²SCAN+rVV10 saddles in our DFT code, 2 runs (95 atoms): 878 to 1,149 s each on 16 vCPUs (AMD EPYC, Intel Xeon).", "r²SCAN+rVV10 single points in our DFT code, with a search for lower electronic states and Bader charges (95 atoms): 1,095 s on 8 vCPUs (AMD EPYC).", "the phases, bands and saddle relaxed again in r²SCAN, in our DFT code, with steps from PET-MAD (95 atoms): 771 s on 8 vCPUs (AMD EPYC).", "tighter r²SCAN relaxations of the phases in our DFT code (95 atoms): 192 s on 8 vCPUs (AMD EPYC).", "r²SCAN single points in our DFT code, with a search for lower electronic states (95 atoms): 959 s on 8 vCPUs (Intel Xeon).", "the phases, bands and saddle relaxed again in PBEsol, in our DFT code, with steps from PET-MAD (95 atoms): 465 s on 8 vCPUs (AMD EPYC).", "tighter PBEsol relaxations of the phases in our DFT code (95 atoms): 228 s on 8 vCPUs (Intel Xeon).", "PBEsol single points in our DFT code, with a search for lower electronic states (95 atoms): 96 s on 8 vCPUs (AMD EPYC).", "the phases, bands and saddle relaxed again in LDA, in our DFT code, with steps from PET-MAD (95 atoms): 834 s on 8 vCPUs (AMD EPYC).", "tighter LDA relaxations of the phases in our DFT code (95 atoms): 338 s on 8 vCPUs (Intel Xeon).", "LDA single points in our DFT code, with a search for lower electronic states (95 atoms): 251 s on 8 vCPUs (Intel Xeon).", "HSE06 single points in our DFT code, with a search for lower electronic states (95 atoms): 1,676 s on 16 vCPUs (AMD EPYC).", "r²SCAN+rVV10 single points in our DFT code, with a search for lower electronic states and Berry phases (95 atoms): 882 s on 8 vCPUs (AMD EPYC).", "r²SCAN single points in our DFT code, with a search for lower electronic states and Berry phases (95 atoms): 1,179 s on 8 vCPUs (Intel Xeon).", "PBEsol single points in our DFT code, with a search for lower electronic states and Berry phases (95 atoms): 194 s on 8 vCPUs (AMD EPYC).", "LDA single points in our DFT code, with a search for lower electronic states and Berry phases (95 atoms): 301 s on 8 vCPUs (Intel Xeon)."]}